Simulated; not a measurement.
{"formula": "KHF2", "space_group": "I4/mcm", "property": "point defect", "of": {"defect": "H vacancy"}, "method": {"name": "r²SCAN supercell at one k-point, searched from several starting structures in PBEsol, corrected for its size, and set against HSE06's band edges", "program": "VASP 6.6.1, with our DFT code for the band edges and the permittivity, and pydefect 0.10.1 for the correction"}, "notes": ["Charges from +1 to −1 were calculated, in a supercell of 64 atoms whose images lie 10.4 Å apart. There, at one mean-value k-point, away from Γ, VASP relaxed seven defect structures with PBEsol, and then, with r²SCAN, the best at each charge that the defect held. A relaxation stops, often at its first step in the second functional, once it is predicted to gain under 4 meV more in the first or 8 meV in the second, and that gain is counted. One that runs out of steps may have up to 50 meV left. The size correction (after Kumagai and Oba) uses a static permittivity of 4.5 to 6.9 by axis.", "The remaining notes are on the crystal's structure and ground state.", "The gap of a halide in r²SCAN is typically 25 to 35% too narrow, by our tests."], "values": {"host_band_gap_eV": 9.4, "stable_charges": [1, 0, -1], "transition_levels": [{"charges": "+1/0", "above_valence_band_eV": 1.09, "below_conduction_band_eV": 8.31}, {"charges": "0/-1", "above_valence_band_eV": 3.68, "below_conduction_band_eV": 5.72}], "formation_energy_with_fermi_level_at_valence_band_top_eV": {"+1": -0.11, "0": 0.98, "-1": 4.66}, "formation_energy_with_fermi_level_in_mid_gap_eV": -0.04, "growth_for_these_energies": {"favours_the_defect": "most", "chemical_potentials_from_elements_at_0_K_eV": {"H": -2.76}, "in_equilibrium_with": ["F₂ gas at 1000 K and 1 bar", "solid KF from the Materials Project"]}, "opposite_growth": {"chemical_potentials_from_elements_at_0_K_eV": {"H": -0.71}, "in_equilibrium_with": ["H₂ gas at 1000 K and 1 bar"], "adds_to_formation_energy_eV": 2.05}, "unpaired_electrons": {"+1": 0, "0": 1, "-1": 0}, "capture_of_a_carrier": {"charge_before": 0, "captures": "electron", "zero_phonon_line_eV": 5.72, "relaxation_energy_eV": 2.77, "mean_phonon_energy_meV": 62, "huang_rhys_factor": 44.6, "classical_barrier_to_nonradiative_capture_eV": 0.79, "emission_peak_if_radiative_eV": 2.95, "emission_width_at_300_K_eV": 1.07}}, "structure": {"cell": {"a": 5.615, "c": 6.731}, "sites": [["K", "4a", 0, 0, 0.25], ["H", "4d", 0, 0.5, 0], ["F", "8h", 0.1434, 0.6434, 0]], "relaxed_in": "r²SCAN", "starting_structure": "a measured one from the Crystallography Open Database"}, "ground_state": {"method": "r²SCAN", "program": "our DFT code", "energy_above_hull_meV_per_atom": 0, "magnetic_order": "none"}, "notes_on_the_results": {"notes": ["Aligned by the mean electrostatic potential, HSE06's valence-band top lies 1.09 eV below r²SCAN's, and its conduction-band bottom 0.31 eV above r²SCAN's, whose gap is 7.99 eV with the supercell's settings. Unless it is said below, a deep level stays put while those edges move, so its depth changes by that edge's shift.", "At a charge of −1, its 2 nearest F (at first 1.14 Å away) move about 0.4 Å outwards. At a charge of 0, with one unpaired electron and 98% of the atoms' spin on two F, its 2 nearest F (at first 1.14 Å away) move about 0.15 Å inwards. At a charge of +1, its 2 nearest F (at first 1.14 Å away) move about 0.45 Å inwards, and two F have formed a bond of 1.42 Å.", "At a charge of 0 the defect can capture an electron from the conduction-band bottom, which frees 5.72 eV. The atoms then move, by 4.2 amu^½ Å in mass-weighted distance, and give 2.77 eV to phonons, so the emission peaks at 2.95 eV. Of that relaxation, 0.75 eV is the correction for the cell's size, mostly for the ions' polarisation beyond it. The motion and its forces are only those within the cell. By the forces that set off that motion, the phonons' mean energy is 62 meV, and so the Huang–Rhys factor is 45. That makes the band 0.98 eV wide at half its height in the cold, and 1.07 eV at 300 K. The two states' parabolas cross 0.79 eV up, which is the classical barrier to capture without light. Any error in HSE06's gap passes into these energies. Stiff modes rule the phonons' mean energy, so the Huang–Rhys factor is a lower bound. In our tests in GaN, this method's emission peaks were 0.15 to 0.9 eV too low.", "F₂ and H₂ are taken as no richer than at 1000 K and 1 bar, and all else is at 0 K. With the Fermi level less than 0.11 eV above the valence-band top, or less than 4.74 eV below the conduction-band bottom, its energy is below zero, so it would form until it had pushed the Fermi level back.", "By this method, the last hole at a charge of +1 is bound hardly more deeply, if at all, than one that traps itself in the perfect crystal, which gains 2.24 eV with its self-interaction avoided. So it may belong or pass to the host, and that charge may not be stable. HSE06 often makes so wide a gap too narrow, by a few tenths of an eV or, in the widest, by over 2 eV, so levels may lie further from one edge or both than is given, and one just inside the true gap may be missed. The edges' error also passes into the formation energies of charged states, and of those with a shallow or localised carrier."], "on_the_method": {"known_error": "This sort of defect wasn't checked systematically, but donors' levels deeper than 0.1 eV were 0.4 eV from measured ones on average, and anion vacancies' 0.6 eV; formation energies were 0.5 eV off for Schottky and Frenkel pairs, nearly all in halides, and a like calculation of neutral oxygen vacancies was 0.8 eV off."}}, "run_times": {"this_property": ["Our DFT code, r²SCAN single point (8 atoms, 5×5×5 k-mesh): 5 s on 4 vCPUs (AMD EPYC).", "Our DFT code, HSE06 single point with band energies, 2 runs (8 atoms, 75 k-points): 11 s (bands at 1 k-point) and 13 s (bands at 2 k-points) on 16 vCPUs (AMD EPYC).", "Our DFT code, r²SCAN single point with band energies (8 atoms, 6×6×6 k-mesh, bands at 4 k-points): 6 s on 4 vCPUs (AMD EPYC).", "Our DFT code, r²SCAN DFPT Γ-point phonons, permittivity and Born charges with their ground state (8 atoms, 5×5×5 k-mesh, further k-points of its own for the field's response): 14 s on 16 vCPUs (AMD EPYC).", "pydefect, finite-size charge corrections, 8 runs: 2 to 3 s each on 4 vCPUs (AMD EPYC), summing to 23 s.", "Its runs, timed or not, include those on the perfect crystal, and any on an element, but not those behind its hull of competing phases."]}}